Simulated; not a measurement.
{"material": "amorphous Sb₂₀Ge₁₈Se₆₂", "nominal_atomic_percent": {"Ge": 18.0, "Sb": 20.0, "Se": 62.0}, "how_its_cells_were_made": "A learned potential (a NEP) cooled 6 melts of about 100 atoms (starting temperature 1200 K) at 0.7 K/ps, under 0.3 GPa, and another, PET-MAD, annealed them. VASP, in r²SCAN+rVV10 without spin, then relaxed each glass's atoms and volume at 0 K. The melts were cooled under a load, which was chosen to bring six trial glasses near their measured densities. So fast a quench leaves more disorder than a real glass has, and the composition may really crystallise or unmix.", "cells": 6, "density": {"method": "The volume that VASP's r²SCAN+rVV10 gave after the learned potential's quench.", "known_error": "It was about 4% under the measured density in 32 chalcogenide glasses and films.", "g_per_cm3": 4.71}, "thermal_conductivity": {"method": "Calculated by the harmonic theory of Allen and Feldman, in r²SCAN+rVV10 without spin, by our plane-wave PAW DFT code. That relaxed each cell's atoms again at its volume, to 0.003 eV/Å, and found its force constants by perturbation theory, at 300 eV and Γ. They were interpolated to 4×4×4 wavevectors, with the long-ranged forces of the Born charges. A mode's diffusivity sums its couplings to the others by the heat flux, and we gave that sum's delta function a Gaussian's standard deviation of 0.36 to 0.37 meV, which is four spacings of the lower half of the modes. The modes have Bose–Einstein statistics, and the structure is frozen at every temperature. Anharmonicity, the long free paths of sound waves, any electrons' heat and a film's interfaces are left out.", "known_error": "It usually reads low, and it failed its check on changes. For about 35 chalcogenide glasses and films at room temperature, it gave a median of about 0.75 of the measured value, and 0.6 to 1.15 for eight in ten. Most bulk selenides read about 0.7, as did Ge₂Sb₂Te₅, the best-measured film, while one laboratory's films and two Te-rich glasses mostly read high. It followed the changes among bulk Ge–Ga–Se glasses, but among like tellurides it did worse than assuming none. Other temperatures are unchecked, and many such glasses soften or crystallise below 600 K.", "numerical_tests": "In tests on about ten chalcogenide cells, another k-point moved the value at 300 K by up to 4%, and the recommended 500 eV by about 1% at most. Leaving out the Born charges' forces lowered it by 2 to 6%. VASP's force constants, with our own sum, gave 7% more in one cell. Twice the atoms moved GeSe₂'s by −1 ± 3%.", "cautions": ["Some of these results are doubtful; see the notes after them."], "at_300_k_w_per_m_k": 0.153, "its_standard_error_over_the_cells": 0.004, "by_cell_at_300_k_w_per_m_k": {"1": 0.163, "2": 0.156, "3": 0.15, "4": 0.151, "5": 0.16, "6": 0.137}, "thermal_diffusivity_at_300_k_mm2_per_s": 0.118, "by_temperature_w_per_m_k": {"100 K": 0.137, "150 K": 0.146, "200 K": 0.15, "250 K": 0.152, "300 K": 0.153, "400 K": 0.154, "500 K": 0.155, "600 K": 0.155}, "notes_on_the_results": {"cautions": ["In cell 5, some interpolated modes away from Γ are imaginary, and are left out."]}}, "minimum_thermal_conductivity": {"method": "Cahill and Pohl's formula, for comparison, with the speeds of sound from Voigt's averages of VASP's r²SCAN+rVV10 elastic constants. For those a learned potential proposed how the ions follow a strain.", "known_error": "It reads high. For about 35 chalcogenides, the value at 300 K was a median 1.3 times the measured one, and 1.1 to 2.1 for eight in ten. Such cells' Young's moduli average about 14% under the measured ones, so the speeds are probably a little low.", "longitudinal_and_transverse_speeds_km_per_s": [2.25, 1.23], "at_300_k_w_per_m_k": 0.27, "at_high_temperature_w_per_m_k": 0.27}, "thermodynamics": {"method": "Our harmonic sums over the same r²SCAN+rVV10 modes of our DFT code, at constant volume.", "known_error": "They weren't checked against measurements. They leave out anharmonicity, expansion, the glass transition and the configurational entropy.", "heat_capacity_j_per_g_k": {"100 K": 0.207, "150 K": 0.243, "200 K": 0.261, "250 K": 0.27, "300 K": 0.275, "400 K": 0.281, "500 K": 0.284, "600 K": 0.285}, "vibrational_entropy_at_300_k_j_per_k_and_mole_of_atoms": 42.3, "zero_point_energy_mev_per_atom": 25.3}, "vibrations": {"method": "Our sums over the same harmonic r²SCAN+rVV10 modes and Allen–Feldman diffusivities of our DFT code, with the cells pooled. A participation ratio is 1 where all atoms share a mode's energy equally.", "known_error": "They weren't checked against measurements. In four cells of various glasses, VASP's wavenumbers agreed within about 5 cm⁻¹ (root mean square). So small a cell describes the lowest band poorly, and overstates a localised mode's participation ratio.", "columns": ["per cent of the modes", "their mean diffusivity in mm²/s", "per cent of the conductivity at 300 K", "their mean participation ratio at Γ", "per cent of the infrared intensity at Γ, by the Born charges of every cell"], "by_wavenumber_per_cm": {"0 to 20": [2.6, 0.475, 10.8, 0.39, 0.4], "20 to 40": [8.8, 0.288, 22.5, 0.47, 1.9], "40 to 60": [11.0, 0.2, 19.5, 0.47, 2.9], "60 to 80": [12.0, 0.155, 16.5, 0.46, 4.6], "80 to 100": [10.5, 0.118, 10.9, 0.42, 5.5], "100 to 120": [7.9, 0.086, 5.9, 0.33, 6.4], "120 to 140": [4.9, 0.052, 2.2, 0.23, 4.4], "140 to 160": [3.1, 0.043, 1.1, 0.12, 8.3], "160 to 180": [4.5, 0.05, 1.9, 0.12, 12.4], "180 to 200": [8.5, 0.05, 3.5, 0.22, 13.2], "200 to 220": [8.2, 0.037, 2.5, 0.19, 7.8], "220 to 240": [3.8, 0.016, 0.5, 0.09, 3.7], "240 to 260": [2.5, 0.019, 0.4, 0.07, 6.9], "260 to 280": [4.1, 0.023, 0.7, 0.09, 9.4], "280 to 300": [5.1, 0.024, 0.9, 0.09, 8.3], "300 to 320": [2.5, 0.015, 0.3, 0.06, 3.7], "320 to 340": [0.2, 0.001, 0.0, 0.04, 0.2]}}, "dielectric_response": {"method": "Perturbation theory in r²SCAN+rVV10 by our DFT code, on one shifted k-point, with the ions' part from the harmonic modes at Γ. One soft mode can dominate that part in a cell, so these are medians over every cell.", "known_error": "These weren't checked against measurements, and defect levels in a quenched cell's gap can inflate them. In 99 chalcogenide cells the electronic constant was a median 6% above that of a method in VASP, and the static one 9%. In cells 1 and 4, the program warned that the k-points may be too few for this response.", "electronic_dielectric_constant": 8.36, "static_dielectric_constant": 19.3, "mean_born_charges_e": {"Ge": 2.5, "Sb": 2.91, "Se": -1.66}}, "run_times": ["r²SCAN+rVV10 relaxation, perturbation theory with a field and Allen–Feldman sums in our DFT code, 6 runs (100 atoms): 1,055 to 1,343 s each on 16 vCPUs (AMD EPYC)."]}